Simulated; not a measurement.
{"formula": "K3NaMo2O8", "space_group": "P-3m1", "property": "band gap", "method": {"name": "HSE06, without phonons or spin–orbit coupling, but for the values that name the coupling", "program": "dft"}, "structure": {"cell": {"a": 5.995, "c": 7.618}, "sites": [["K", "1a", 0, 0, 0], ["K", "2d", "1/3", "2/3", 0.3484], ["Na", "1b", 0, 0, 0.5], ["Mo", "2d", "1/3", "2/3", 0.7863], ["O", "2d", "1/3", "2/3", 0.0168], ["O", "6i", 0.1748, 0.8252, 0.7001]], "relaxed_in": "r²SCAN", "starting_structure": "a calculated one from the Materials Cloud three-dimensional crystals database, as copied in the data set Massive Atomic Diversity"}, "values": {"band_gap_eV": 6.06, "gap_type": "indirect, but nearly direct", "valence_top_at": "Γ", "conduction_bottom_at": "M", "least_direct_gap_eV": 6.08, "least_direct_gap_at": "M", "band_gap_with_spin_orbit_eV": 6.05}, "ground_state": {"method": "r²SCAN", "program": "dft", "energy_above_hull_meV_per_atom": 5, "band_gap_eV": 4.97, "magnetic_order": "none"}, "notes_on_the_results": {"notes": ["The gap with spin–orbit coupling is HSE06's, less the 0.01 eV that the coupling takes from the gap in r²SCAN on this structure."], "on_the_method": {"known_error": "In our tests on 35 oxides of early transition metals to which it gave over 4 eV, HSE06's gap was always wider than the measured one, mostly an edge of absorption, by 1.0 eV on average."}}, "run_times": {"this_property": ["HSE06 single point with band energies (14 atoms, 36 k-points, bands at 4 k-points): 21 s on 16 vCPUs (AMD EPYC).", "r²SCAN+SOC single point with band energies (14 atoms, 36 k-points, with a search for the band edges over many further k-points): 12 s on 16 vCPUs (AMD EPYC).", "Together these used 8.8 vCPU-minutes.", "Of these, the runs added for a study of the band edges with spin–orbit coupling (methods run: r²SCAN+SOC) used 3.2 vCPU-minutes.", "A calculation may also rest on runs that weren't added for it."]}}